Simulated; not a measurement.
{"formula": "HfRh5Si", "space_group": "P4/mmm", "property": "relaxed structure and formation energy", "method": {"name": "r²SCAN", "program": "dft", "known_error": "On alloys and other crystals with few anions or none in our tests, it missed measured formation enthalpies by 0.05 eV per atom and volumes by 1.5% on average. Its competing phases and elements may have used any of our builds. Put on one zero, their energies agreed within 0.13 meV per atom in nine of ten, but about one magnetic run in fifty ended in another state."}, "notes": ["A learned potential took the relaxation's first steps, and DFT finished it. No distortion of lower symmetry was looked for, except any that an order of spins or orbitals brings, so the crystal may be unstable against one.", "The values with spin–orbit coupling rest on a further run, with no atom moved. All the others leave it out.", "The hull is built from a list of measured and predicted phases of these elements, in the same method. Most of those were relaxed by a learned potential and then loosely by DFT, which in a few left the potential's cell as it was.", "In our tests the cohesive energies of 22 transition metals missed by 0.4 eV per atom on average, and a compound carries its elements' errors in proportion.", "The states at the Fermi level are averaged over about 0.1 eV.", "A label such as Rh1 counts that element's sites, in the structure's order.", "The formation energy is relative to hcp Hf, fcc Rh and diamond Si.", "Our list of phases has no other structure of this formula, so none was compared."], "values": {"formation_energy_eV_per_atom": -0.703, "energy_above_hull_meV_per_atom": 63, "cohesive_energy_eV_per_atom": 6.16, "band_gap_eV": 0.0, "states_at_fermi_level_per_eV_per_atom": 0.64, "unenhanced_sommerfeld_coefficient_mJ_per_K2_per_mol_of_atoms": 1.51, "density_g_per_cm3": 11.54, "volume_Å3_per_atom": 14.82, "magnetic_order": "none", "formation_energy_with_spin_orbit_eV_per_atom": -0.702, "band_gap_with_spin_orbit_eV": 0.0, "states_at_fermi_level_with_spin_orbit_per_eV_per_atom": 0.65, "dimensions_of_bonding": 3, "is_polar": false, "nearest_neighbours_Å": {"Rh–Si": 2.41, "Rh–Rh": 2.73, "Hf–Rh": 2.77}, "neighbours": {"Hf": "12 Rh (8 at 2.77 and 4 at 2.81 Å) [cuboctahedron]", "Rh1": "8 Rh at 2.77 Å and 4 Hf at 2.81 Å [cuboctahedron]", "Rh2": "2 Si at 2.41 Å (111° apart), 7 Rh (1 at 2.73, 2 at 2.77 and 4 at 2.81 Å) and 2 Hf at 2.77 Å", "Si": "8 Rh at 2.41 Å [cube]"}, "shortest_distances_of_other_pairs_Å": {"Hf–Hf": 3.97, "Si–Si": 3.97}, "lowest_mixture_of_other_formulas": [{"formula": "HfRh3", "space_group": "Pm-3m", "share_of_atoms": 0.571, "formation_energy_eV_per_atom": -0.779, "structure_is_from": "the Materials Project"}, {"formula": "Rh2Si", "space_group": "Pnma", "share_of_atoms": 0.429, "formation_energy_eV_per_atom": -0.748, "structure_is_from": "the Materials Project"}], "energy_above_that_mixture_meV_per_atom": 63}, "structure": {"cell": {"a": 3.969, "c": 6.585}, "sites": [["Hf", "1a", 0, 0, 0], ["Rh", "1c", 0.5, 0.5, 0], ["Rh", "4i", 0, 0.5, 0.2925], ["Si", "1d", 0.5, 0.5, 0.5]], "relaxed_in": "r²SCAN", "before_relaxation": {"source": "a calculated one from the Alexandria database", "space_group": "P4/mmm", "cell": {"a": 4.007, "c": 6.621}, "sites": [["Hf", "1a", 0, 0, 0], ["Rh", "1c", 0.5, 0.5, 0], ["Rh", "4i", 0, 0.5, 0.292], ["Si", "1d", 0.5, 0.5, 0.5]]}}, "notes_on_the_results": {"notes": ["No lower state came from starting with parallel or opposed spins."]}, "run_times": {"relaxation_and_ground_state": ["The learned potential PET-MAD, first guess at the structure, which DFT may not use (7 atoms): 11 s on 4 vCPUs (AMD EPYC).", "r²SCAN single point, 12 runs: from 6 s (7 atoms, 294 k-points, spin-polarised, light settings) to 24 s (14 atoms, 196 k-points, spin-polarised, light settings) on 4 vCPUs, summing to 2.8 min.", "r²SCAN relaxation (7 atoms, 384 k-points, 5 steps): 16 s on 4 vCPUs (Intel Xeon).", "r²SCAN single point with band energies (7 atoms, 392 k-points, bands at 205 k-points): 20 s on 4 vCPUs (Intel Xeon).", "r²SCAN single point with density of states (7 atoms, 216 k-points, 1,728-point k-mesh for the density of states): 19 s on 4 vCPUs (Intel Xeon).", "r²SCAN+SOC single point with density of states (7 atoms, 216 k-points, 1,728-point k-mesh for the density of states): 13 s on 16 vCPUs (AMD EPYC).", "Together these used 19 vCPU-minutes."]}}